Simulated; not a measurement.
{"formula": "Co6RhPt", "space_group": "P-6m2", "property": "plasma frequency and Fermi velocity", "method": {"name": "r²SCAN", "program": "The DFT code and BoltzTraP2 26.3.1", "known_error": "In our tests on 28 metals, its plasma frequencies missed the measured ones by 13% in the median and were mostly too high, most of all in the magnets Fe and FeSn, at 1.7 and 2.6 times the measured."}, "notes": ["BoltzTraP2 interpolated the bands from 1105 irreducible k-points. The sums over the Fermi surface are at 300 K, without spin–orbit coupling. The plasma frequency is Drude's, unscreened. All electrons are taken to have one mean free path λ, which isn't calculated. Correlations that make electrons heavier are left out.", "These are the figures of the magnetic order that is given, and can change much with that order.", "The remaining notes are on the crystal's structure and ground state.", "r²SCAN puts the magnetic metals Cr, Fe and Co too low in energy beside many of their compounds, so one that has been made can seem unstable, most of all where that element is among its competing phases.", "The magnetic orders were compared without spin–orbit coupling, which is strong on Rh, and can change which is lowest.", "r²SCAN can give a metal moments that are too large, or that the real one lacks, and can choose the wrong order."], "values": {"plasma_frequency_eV": 5.56, "rms_fermi_velocity_1e5_m_per_s": 4.08, "resistivity_times_mean_free_path_1e-16_ohm_m2": 8.72, "lowest_plasma_frequency_eV": 5.4, "highest_plasma_frequency_eV": 5.86, "resistivity_times_mean_free_path_along_best_axis_1e-16_ohm_m2": 6.33, "resistivity_times_mean_free_path_along_worst_axis_1e-16_ohm_m2": 10.8, "spin_polarisation_of_current_percent": 53}, "structure": {"cell": {"a": 5.166, "c": 4.09}, "sites": [["Co", "3j", 0.5085, 0.4915, 0], ["Co", "3k", 0.8261, 0.1739, 0.5], ["Rh", "1a", 0, 0, 0], ["Pt", "1d", "1/3", "2/3", 0.5]], "relaxed_in": "r²SCAN", "starting_structure": "a calculated one from the Alexandria database"}, "ground_state": {"method": "r²SCAN", "program": "dft", "energy_above_hull_meV_per_atom": 17, "magnetic_order": "ferromagnetic"}, "notes_on_the_results": {"notes": ["The plasma frequency is 5.40 eV in the ab plane and 5.86 along c, with a root mean square of 5.56.", "The resistivity times λ is 10.8 × 10⁻¹⁶ Ω m² in the ab plane and 6.33 along c, with a harmonic mean of 8.72.", "The mean plasma frequency is 4.86 eV for the majority spin and 2.70 eV for the minority spin, which add in squares. In these sums the two spins have 0.13 and 0.70 states per eV and atom, with root-mean-square velocities of 8.94 and 2.16 × 10⁵ m/s. With one relaxation time, the current's spin polarisation is 53%, in favour of the majority spin."]}, "run_times": {"this_property": ["r²SCAN single point with band energies, 9 runs (8 atoms, 1,200 k-points, spin-polarised): from 18 s (bands at 84 k-points) to 38 s (bands at 369 k-points) on 16 vCPUs (AMD EPYC), summing to 4.7 min.", "BoltzTraP2, band interpolation and Boltzmann transport, 4 runs (8 atoms, 18 bands): from 31 s (444 irreducible k-points) to 43 s (1,105 irreducible k-points) on 4 vCPUs (AMD EPYC), summing to 2.4 min.", "Together these used 85 vCPU-minutes."]}}